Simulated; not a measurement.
{"formula": "RbK2TbV2O8", "space_group": "P-3m1", "property": "surface energy and band edges", "of": {"face": "(0 0 0 1)", "termination": "half a plane of Rb, with O at 0.21 Å beneath it as cut"}, "method": {"name": "r²SCAN on a slab, with HSE06 for the band edges that are marked so", "program": "our DFT code", "known_error": "In our tests on ten faces, ionisation energies were on average 0.4 eV off in HSE06 and 0.8 in r²SCAN, and up to 1.1 and 1.7 too low (MgO), and seven faces' affinities 0.3 and 0.4 eV off on average, and up to 0.9 and 1.2; the surface energy is untested."}, "notes": ["The cut leaves half of one plane on each side, and a face that ends in a whole plane can have very different values.", "The cut breaks 19.5 Rb–O (3.07 to 3.44 Å) and 6.5 K–O (2.59 Å) bonds per nm², for the two new faces together.", "The band edges leave out the 4f levels of Tb, which may really lie in the gap and set the ionisation energy or the affinity.", "The slab is bare and stoichiometric. A learned potential (PET-OMat) chose its cut and starting positions, from which r²SCAN relaxed it, with its middle held. A reconstruction may have been missed.", "The remaining notes are on the crystal's structure and ground state.", "Tb is calculated as trivalent, with its 4f electrons held in the core, so their moment and levels are left out. Its PAW file is pslibrary's, regenerated with an added f projector that was set by agreement with VASP.", "Tb's filled 4f level can really lie above the anions' bands, and narrow the gap greatly.", "The gap in r²SCAN is usually too narrow, unless a real 4f level lies inside it."], "values": {"surface_energy_J_per_m2": 0.4, "ionisation_energy_eV": 6.25, "electron_affinity_eV": 2.44, "ionisation_energy_hse06_eV": 6.99, "electron_affinity_hse06_eV": 2.01, "gap_at_face_eV": 3.8, "tensile_surface_stress_averaged_over_directions_N_per_m": 0.1, "outer_atoms_move_out_from_slab_middle_A": {"Rb": -0.11}}, "structure": {"cell": {"a": 5.954, "c": 7.637}, "sites": [["Rb", "1a", 0, 0, 0], ["K", "2d", "1/3", "2/3", 0.3112], ["Tb", "1b", 0, 0, 0.5], ["V", "2d", "1/3", "2/3", 0.7561], ["O", "2d", "1/3", "2/3", 0.9719], ["O", "6i", 0.176, 0.824, 0.6759]], "relaxed_in": "r²SCAN", "starting_structure": "a measured one from the Crystallography Open Database", "slab": {"atoms": 84, "thickness_A": 22.9, "surface_cell": {"a": 5.95, "b": 10.31, "gamma": 90.0}}}, "ground_state": {"method": "r²SCAN", "program": "our DFT code", "energy_above_hull_meV_per_atom": 0, "magnetic_order_without_4f_moments": "none"}, "run_times": {"this_property": ["The learned potential PET-OMat, first guess at the structure, which DFT may not use (14 atoms): 9 s on 4 vCPUs (Intel Xeon).", "The learned potential PET-OMat, screening and relaxations of candidate slabs, 3 runs (at most 128 atoms): from 2.3 min (1 face) to 10 min (12 faces) on 16 vCPUs, summing to 17 min.", "Our DFT code, r²SCAN relaxation in a fixed cell, 6 runs (cell with vacuum): from 22 s (56 atoms, 6 k-points, 5 steps) to 5.3 min (140 atoms, 4 k-points, 20 steps) on 16 vCPUs, summing to 10 min.", "Our DFT code, r²SCAN single point, 5 runs: from 7 s (14 atoms, 64 k-points) to 83 s (56 atoms, 8 k-points, cell with vacuum) on 4 vCPUs (Intel Xeon), summing to 3.7 min.", "Our DFT code, r²SCAN single point, 7 runs (cell with vacuum): from 21 s (84 atoms, 4 k-points) to 1.7 min (140 atoms, 6 k-points) on 16 vCPUs, summing to 6.1 min.", "Our DFT code, r²SCAN single point with band energies, 3 runs (cell with vacuum): from 78 s (84 atoms, 8 k-points, bands at 18 k-points) to 5.9 min (140 atoms, 6 k-points, bands at 14 k-points) on 16 vCPUs (Intel Xeon), summing to 8.9 min.", "Our DFT code, r²SCAN single point with band energies (14 atoms, 36 k-points, bands at 1 k-point): 10 s on 4 vCPUs (Intel Xeon).", "Our DFT code, HSE06 single point with band energies (14 atoms, 36 k-points, bands at 2 k-points): 42 s on 16 vCPUs (Intel Xeon).", "Our DFT code, HSE06 single point, 2 runs (56 atoms, cell with vacuum): 38 min (6 k-points) and 50 min (3 k-points) on 16 vCPUs (Intel Xeon).", "Our DFT code, HSE06 single point (84 atoms, 4 k-points, cell with vacuum): 91 min on 32 vCPUs (AMD EPYC).", "Together these used 84 vCPU-hours.", "These runs were for 3 cuts of its faces together."]}}